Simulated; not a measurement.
{"formula": "C16H12MnN2O4", "space_group": "P-1", "property": "altermagnetism and spin splitting", "method": {"name": "r²SCAN+rVV10", "program": "dft", "known_error": "Its classing of a given order agreed with a second analysis for all 137 antiferromagnets in our tests, so it is as sure as the calculated order and structure."}, "notes": ["The remaining notes are on the crystal's structure and ground state.", "Without a U, the gap in r²SCAN+rVV10 of a compound with moments on an open d shell can be several times too narrow.", "r²SCAN+rVV10 can choose the wrong magnetic order, or give one to a crystal that really has none."], "structure": {"cell": {"a": 4.914, "b": 7.838, "c": 9.495, "alpha": 69.05, "beta": 79.76, "gamma": 74.23}, "sites": [["N", "2i", 0.0412, 0.8127, 0.8503], ["H", "2i", 0.0746, 0.5218, 0.5915], ["H", "2i", 0.136, 0.7397, 0.3512], ["H", "2i", 0.2514, 0.5176, 0.1716], ["H", "2i", 0.2754, 0.3137, 0.0172], ["H", "2i", 0.3557, 0.9262, 0.7035], ["H", "2i", 0.3944, 0.1827, 0.5214], ["Mn", "1a", 0, 0, 0], ["C", "2i", 0.059, 0.607, 0.6619], ["C", "2i", 0.1216, 0.415, 0.2068], ["C", "2i", 0.1286, 0.3068, 0.1175], ["C", "2i", 0.2203, 0.8297, 0.7248], ["C", "2i", 0.2317, 0.7355, 0.623], ["C", "2i", 0.3385, 0.7696, 0.3529], ["C", "2i", 0.4111, 0.7751, 0.4806], ["C", "2i", 0.5027, 0.8167, 0.2027], ["O", "2i", 0.2487, 0.1601, 0.8092], ["O", "2i", 0.3783, 0.8282, 0.0924]], "relaxed_in": "r²SCAN+rVV10", "starting_structure": "a measured one from the Crystallography Open Database"}, "values": {"is_altermagnet": false, "largest_spin_moment_within_a_sphere_μB": 4.14}, "ground_state": {"method": "r²SCAN+rVV10", "program": "dft", "energy_above_hull_meV_per_atom": 219, "magnetic_order": "antiferromagnetic"}, "notes_on_the_results": {"notes": ["In the calculated order, spins are opposed in all of the Mn–Mn pairs at 4.91 Å. The real crystal's pattern can be another.", "It isn't an altermagnet, since a translation takes one spin's atoms to the other's, which makes the two spins' bands the same at every k-point. None of the orders that were searched is one.", "The remaining notes are on the crystal's structure and ground state.", "Its volume ends 5% smaller than in the measured structure from which it began. The calculation leaves out thermal and zero-point expansion."]}}